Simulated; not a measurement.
{"formula": "In3GaN4", "space_group": "Cm", "property": "point defect", "of": {"defect": "N vacancy", "site": ["N", "2a", 0.4337, 0, 0.0975]}, "method": {"name": "HSE06 supercell at one k-point, with the atoms relaxed from where r²SCAN left them after a search in PBEsol, and corrected for its size, with r²SCAN's changes of energy in a larger supercell of 144 atoms", "program": "VASP 6.6.1, with our DFT code for the band gap and the permittivities, and pydefect 0.10.1 for the correction", "known_error": "Seven anion vacancies' levels were 0.5 eV from measured ones on average; those tests had no larger supercell and no relaxation in the hybrid."}, "notes": ["An element's sites are numbered in the order in which the structure lists them.", "A shallow level's depth isn't the hybrid's own, since the model takes its mass and permittivity from the study in r²SCAN."], "caution": "Some of these results are doubtful; see the notes after them.", "structure": {"cell": {"a": 12.681, "b": 3.449, "c": 5.992, "beta": 117.93}, "sites": [["In", "2a", 0, 0, 0], ["In", "2a", 0.2441, 0, 0.9068], ["In", "2a", 0.4888, 0, 0.4893], ["Ga", "2a", 0.7457, 0, 0.4176], ["N", "2a", 0.1947, 0, 0.2137], ["N", "2a", 0.4337, 0, 0.0975], ["N", "2a", 0.6827, 0, 0.6624], ["N", "2a", 0.9213, 0, 0.5933]], "relaxed_in": "r²SCAN", "starting_structure": "an ordered model of a disordered alloy, made by putting other elements into a structure from the Materials Project or the Crystallography Open Database and relaxing it with the learned potential PET-OMat"}, "values": {"host_band_gap_eV": 1.02, "stable_charges": [1, 0], "further_charges_may_be_stable": true, "transition_levels": [{"charges": "+1/0", "above_valence_band_eV": 1.02, "below_conduction_band_eV": 0.0, "kind": "shallow donor"}]}, "ground_state": {"method": "r²SCAN", "program": "our DFT code", "energy_above_hull_meV_per_atom": 47, "magnetic_order": "none"}, "notes_on_the_results": {"notes": ["Charges from +3 to +1 were calculated, in a supercell of 72 atoms whose images lie 10.3 Å apart. There, at one mean-value k-point, away from Γ, VASP relaxed 19 defect structures with PBEsol, and then, with r²SCAN, the best at each charge that the defect held. A relaxation stops, often at its first step in the second functional, once it is predicted to gain under 4 meV more in the first or 8 meV in the second, and that gain is counted. One that runs out of steps may have up to 50 meV left. The size correction (after Kumagai and Oba) uses a static permittivity of 11.9 to 13.2 by axis, from our DFT code's perturbation theory with r²SCAN. That functional gives this crystal a direct gap of only 0.33 eV, so the permittivity is a rough one, from a coarse k-mesh that avoids the points of high symmetry. Each of three sites of N had its own search through the charges. The numbers here are for the site N2, on which the defect costs least in r²SCAN, to within 0.1 eV, in mid-gap. Of the four sites that N has, only three were calculated.", "VASP then relaxed the perfect cell and one of the defect's structures in HSE06, on the same lattice. The perfect cell's atoms moved by up to 0.01 Å, which gained 0.01 eV, and the defect's structures were given the same moves beforehand. The valence-band top is the perfect cell's highest level, moved by r²SCAN's step from its k-point to the true top. The gap of 1.02 eV is HSE06's by our DFT code on r²SCAN's structure, plus the 0.01 eV by which relaxing widened it at the cell's k-point.", "With r²SCAN, VASP also relaxed the states that are stable or nearly so in a larger supercell, of 144 atoms whose images lie 13.2 Å apart, and corrected them likewise. That changed their energies by −0.01 eV at +1. HSE06 wasn't run in that cell, and its energies at those charges are given the same changes.", "As the Fermi level rises through the gap, the defect's charge goes from +1 to 0. (+1/0) is shallow: no supercell had that charge, and a hydrogen-like model with a calculated band mass of 0.082 free-electron masses binds it by under 0.01 eV. No negative state was found to be stable in the gap.", "Counting from the valence-band top, the study from r²SCAN's energies, in HSE06's gap of 1.01 eV on r²SCAN's structure, has (+1/0) shallow, under 0.01 eV from the conduction-band bottom by a hydrogen-like model.", "At a charge of +1, its 4 nearest In (at first 2.12 Å away) move about 0.05 Å inwards.", "The defect's own relaxation in HSE06 gained 0.00 eV at +1.", "No run was made at a charge of 0, so a deeper state there isn't ruled out. No run was made at a negative charge, since the search stops where PBEsol shows no level of the defect's own for more electrons, so such a state isn't ruled out.", "The levels on the other sites are only for information, and are from r²SCAN's energies in the first supercell, counted from HSE06's valence-band top. On N4 it costs 0.20 eV more in mid-gap, and has (+1/0) shallow, under 0.01 eV from the conduction-band bottom by a hydrogen-like model. On N1 it costs 0.42 eV more in mid-gap, and has (+3/+2) at 0.22 eV; (+2/+1) at 0.23 eV; (+1/0) shallow, under 0.01 eV from the conduction-band bottom by a hydrogen-like model, though not all of that is settled.", "The remaining notes are on the crystal's structure and ground state.", "Another structure of this formula, one from the Materials Project in space group P6_3mc, lies 26 meV per atom below the crystal.", "In r²SCAN, a gap as narrow as this crystal's is often half the real one, or less."]}, "run_times": {"this_property": ["Our DFT code, r²SCAN single point (8 atoms, 80 k-points): 6 s on 4 vCPUs (Intel Xeon 6975P-C).", "Our DFT code, HSE06 single point with band energies (8 atoms, 135 k-points, bands at 1 k-point): 65 s on 16 vCPUs (AMD EPYC).", "Our DFT code, r²SCAN single point with band energies (8 atoms, 225 k-points, bands at 4 k-points): 16 s on 4 vCPUs (Intel Xeon).", "Our DFT code, r²SCAN DFPT permittivity and Born charges with their ground state (8 atoms, 80 k-points): 64 s on 16 vCPUs (AMD EPYC).", "Our DFT code, r²SCAN DFPT Γ-point phonons with their ground state (8 atoms, 80 k-points): 5.4 min on 16 vCPUs (AMD EPYC).", "pydefect, finite-size charge corrections, 27 runs: 2 to 3 s each on 4 vCPUs, summing to 57 s.", "Its runs, timed or not, include those on the perfect crystal, and the semilocal search for the defect's structures."]}}